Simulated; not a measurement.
{"formula": "RbCaGeBr5", "space_group": "C2/c", "property": "spin–orbit splittings at the band edges", "method": {"name": "r²SCAN with spin–orbit coupling", "program": "dft", "known_error": "In our tests on 11 semiconductors with no atom heavier than tellurium, r²SCAN's split-off energies were typically 5% under the measured ones (in Carrier and Wei, arXiv:cond-mat/0403409), while its gaps are usually too narrow, and its spin splittings have had only one test against measurement (Sakano et al., arXiv:1205.3005)."}, "notes": ["The bands, and so the gap, were made self-consistent with spin–orbit coupling, with no atom moved.", "The crystal has an inversion, which with time reversal keeps every level twofold, so no band's spins are split.", "Coordinates of k are in the reciprocal axes of the conventional cell.", "The remaining notes are on the crystal's structure and ground state.", "The gap of a halide in r²SCAN+rVV10 is typically 25 to 35% too narrow, by our tests."], "structure": {"cell": {"a": 10.281, "b": 11.46, "c": 10.539, "beta": 114.44}, "sites": [["Rb", "4e", 0, 0.0873, 0.25], ["Ca", "4c", 0.25, 0.25, 0], ["Ge", "4e", 0, 0.4922, 0.25], ["Br", "4e", 0, 0.7891, 0.25], ["Br", "8f", 0.0264, 0.3401, 0.0839], ["Br", "8f", 0.2098, 0.0179, 0.0817]], "relaxed_in": "r²SCAN+rVV10", "starting_structure": "a calculated one from the Alexandria database"}, "values": {"r²SCAN_gap_without_the_coupling_eV": 3.47, "r²SCAN_gap_with_the_coupling_eV": 3.44, "valence_top_at": "near k = (0.33, 0, −0.58)", "conduction_bottom_at": "zone-boundary point k = (0.5, 0.5, −0.5)", "valence_spin_splitting_meV": 0, "valence_spin_splitting_coefficient_α_eV_Å": 0, "conduction_spin_splitting_meV": 0, "conduction_spin_splitting_coefficient_α_eV_Å": 0}, "ground_state": {"method": "r²SCAN+rVV10", "program": "dft", "energy_above_hull_meV_per_atom": 64, "magnetic_order": "none"}, "notes_on_the_results": {"notes": ["Without the coupling, neither edge is a threefold level that lies clear of the other bands, so no split-off energy is given."]}, "run_times": {"this_property": ["r²SCAN single point (16 atoms, 18 k-points): 11 s on 4 vCPUs (Intel Xeon).", "r²SCAN single point (16 atoms, 96 k-points): 5 s on 16 vCPUs (AMD EPYC).", "r²SCAN single point with band energies, 2 runs (16 atoms, 18 k-points): 19 s (bands at 50 k-points) and 22 s (bands at 58 k-points) on 16 vCPUs (Intel Xeon).", "r²SCAN+SOC single point with band energies (16 atoms, 18 k-points, with a search for the band edges over many further k-points): 20 s on 16 vCPUs (Intel Xeon).", "Together these used 18 vCPU-minutes."]}}